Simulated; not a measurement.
{"material": "amorphous SiO₂/largely crystalline HfO₂ with an oxide layer of 75% Al and 25% Sr", "family": "dipole layers between amorphous silica and largely crystalline hafnia", "design": {"dopant": "Al", "codopant": "Sr", "share": 25}, "added_cations_1e14_per_cm2": {"Al": 5.44, "Sr": 1.81}, "method": "Learned potentials made this structure. NEP89 quenched the two films, and PET-MAD relaxed them, and then, with every mass set to 25 u, melted the middle of the stack at 5000 K, held it at 3200 K for 4.5 ps, cooled it to 1400 K in 9 ps and then to 100 K, and relaxed it. r²SCAN at 500 eV (PAW, Γ point, dipole correction) then relaxed it for up to 12 steps, towards 0.12 eV/Å. Atoms tagged 0 stayed where the potentials put them, and those tagged 2 moved as one body. The undoped stacks' and crystalline oxides' values were calculated beforehand in the DFT code, with the same PAW files. A threshold shift is the vacuum step of a blank, which is the same stack with a layer of HfO₂, less this stack's.", "check_against_measurements": "This method missed its check: for six elements, differences between mean shifts were 0.32 V off, where 0.25 was allowed and predicting no change gives 0.44. That supports a large change's direction, and not its size. The other quantities are unchecked. Measured with Al alone, in other stacks: +40 mV for each 10¹⁴/cm² (Suarez-Segovia et al., IEEE Electron Device Letters), and +0.12 V for 0.56 nm of its oxide (Zheng et al., IEEE Transactions on Electron Devices, 2022). Measured with Sr alone, in other stacks: the most negative of five caps of unknown dose (Kirsch et al., Applied Physics Letters, 2008), whose shifts were 0.25 to 0.6 V in size (Sivasubramani et al., VLSI Symposium 2007).", "limits": "There is no silicon channel, gate metal or fixed charge, and the layer was put at the interface by hand. The potentials have no explicit long-range electrostatics. PET-MAD's energies favour large dipoles more than r²SCAN's do, so it probably exaggerates differences between layers. The slab's free faces can set its gap. The melt's height is fixed by an assumed volume for each oxide, which the added thickness mostly repeats.", "note": "This is one small glass. Its step scatters from glass to glass by 0.6 to 1.2 V, depending on the layer, so only the mean of many is a prediction. A state's shares are as the DFT code divides it among the atoms, and another division would give other shares.", "zero_of_the_shifts": "The blank only adds HfO₂ to HfO₂, which should shift nothing, yet its vacuum step lies 0.26 ± 0.05 V from that of the stack with no layer, for an unknown cause. So the zero of these shifts is unsure by about that much, and those from the blank were mostly more negative than the measured ones. This layer's mean shift is negative from the blank and positive from the stack with no layer, so the calculation doesn't show which way it moves a threshold.", "threshold_shift_of_all_cells_V": {"mean": -0.218, "standard_error": 0.081, "cells": 128, "mean_from_the_stack_with_no_layer": 0.046}, "r2SCAN": {"vacuum_step_hafnia_less_silica_eV": -2.581, "slab_gap_eV": 3.273, "highest_filled_state_shares": {"O": 0.95, "Si": 0.02, "Hf": 0.0, "Al": 0.02, "Sr": 0.0}, "lowest_empty_state_shares": {"O": 0.38, "Si": 0.0, "Hf": 0.62, "Al": 0.0, "Sr": 0.0}, "threshold_shift_V": 1.565, "largest_force_left_eV_per_angstrom": 0.168, "dopants": {"Al": {"effective_coordination_number": 4.11, "oxygen_bond_angstrom": 1.79, "share_of_its_oxygens_on_Si": 0.57, "share_of_its_oxygens_on_Hf": 0.52}, "Sr": {"effective_coordination_number": 6.22, "oxygen_bond_angstrom": 2.597, "share_of_its_oxygens_on_Si": 0.77, "share_of_its_oxygens_on_Hf": 0.31}}, "Si_O_Si_bridges": 38, "oxygens_on_one_Si": 20, "O_O_bonds": 0}, "structure_from_the_learned_potentials": {"cell_angstrom": [10.5, 10.5, 29.0], "elements": "O Si O O O Si Si Si Si O O Si O O O O Si O O O O O O Si O Si O O O O O Si O O O O Si O O Si O O Si O Si Si O O O Si Si Si Si O Si Si O Si O O O Si Si O O O O O O O O O O Hf O O O Hf Hf Hf O O O Hf O O O O Hf Hf Hf Hf O Hf Hf O O O O O Hf Hf O O O Hf Hf Hf O O O O O O O Hf O O O O O O O Hf O O Hf Hf Hf O O Hf O O O O Hf O O O O O O Hf O Al O Sr O Al O O O O O O Al O Al Al Al O Sr", "tags": "1001110111111100000110001101011101111010101110000101000111010000011100012222111221212111111121221122212122212222111211122112121221112211221122121111111111111111111", "positions_angstrom": [[6.06, 0.605, 10.715], [4.524, 10.298, 6.036], [1.972, 4.996, 6.582], [3.584, 0.185, 10.079], [1.936, 3.951, 10.87], [3.268, 1.866, 16.325], [3.104, 3.962, 7.153], [8.629, 9.709, 16.582], [6.12, 9.454, 10.949], [1.044, 8.395, 10.533], [8.244, 0.139, 15.37], [1.138, 8.865, 12.09], [0.221, 6.129, 15.008], [7.57, 3.388, 10.871], [4.598, 0.019, 7.674], [3.506, 0.895, 5.373], [0.924, 6.164, 7.048], [7.426, 4.479, 6.43], [9.435, 8.549, 8.746], [8.761, 8.092, 16.085], [7.447, 8.54, 11.143], [1.912, 10.171, 6.978], [0.801, 6.593, 8.617], [9.848, 1.529, 6.381], [9.986, 10.274, 17.329], [8.022, 6.997, 11.319], [3.828, 8.836, 5.812], [8.611, 1.319, 12.329], [4.62, 3.964, 6.486], [8.142, 6.713, 12.914], [4.087, 5.318, 11.047], [10.464, 7.587, 9.601], [3.237, 8.404, 8.331], [4.451, 4.19, 13.502], [4.35, 9.384, 14.716], [1.984, 8.126, 15.337], [4.528, 1.305, 10.865], [7.57, 10.186, 7.63], [9.718, 3.68, 12.564], [2.565, 8.672, 6.857], [0.114, 10.148, 12.221], [9.697, 3.078, 6.787], [8.296, 2.972, 12.274], [5.37, 9.464, 12.399], [4.163, 8.71, 13.23], [2.15, 1.126, 6.256], [9.974, 0.565, 7.694], [9.91, 5.659, 6.664], [6.497, 2.114, 7.017], [3.379, 4.165, 10.198], [7.138, 0.727, 6.446], [9.76, 0.716, 11.288], [8.919, 4.444, 7.135], [8.658, 4.427, 8.754], [4.135, 9.626, 8.959], [7.324, 4.5, 9.702], [5.339, 8.819, 9.694], [1.404, 7.003, 14.317], [6.092, 4.233, 8.632], [0.272, 1.85, 10.883], [2.488, 2.455, 7.152], [8.942, 10.105, 8.512], [6.124, 3.7, 7.088], [1.508, 7.546, 6.374], [8.492, 1.073, 5.601], [7.129, 5.922, 10.481], [8.903, 0.155, 10.034], [9.501, 6.851, 10.666], [3.309, 4.565, 8.618], [6.03, 0.002, 5.5], [0.724, 1.404, 5.524], [4.26, 2.74, 10.204], [3.535, 2.676, 21.809], [5.286, 3.793, 22.09], [0.039, 5.203, 21.608], [5.279, 5.164, 23.559], [10.276, 7.953, 18.565], [6.931, 10.356, 19.469], [6.076, 4.039, 14.84], [7.038, 1.21, 23.2], [7.036, 10.453, 21.618], [10.109, 4.09, 19.014], [1.784, 10.414, 23.572], [5.908, 2.726, 18.431], [7.033, 7.927, 21.801], [4.818, 6.575, 19.755], [2.455, 0.536, 15.85], [5.304, 1.255, 19.808], [0.1, 9.808, 19.208], [3.522, 0.404, 19.403], [10.424, 6.054, 19.363], [8.876, 6.524, 14.736], [3.524, 5.204, 21.608], [8.624, 4.012, 17.166], [8.789, 3.792, 22.093], [8.782, 5.166, 23.56], [1.46, 1.01, 19.07], [5.269, 3.957, 20.05], [8.791, 10.414, 23.57], [5.286, 10.414, 23.573], [5.283, 9.044, 22.1], [3.546, 4.928, 19.419], [3.532, 10.452, 21.616], [1.982, 9.147, 19.959], [0.038, 2.677, 21.811], [3.529, 6.455, 23.194], [1.786, 3.794, 22.097], [0.935, 2.761, 18.276], [0.037, 10.454, 21.612], [0.032, 7.928, 21.804], [5.289, 2.357, 23.619], [1.778, 7.607, 23.623], [6.688, 3.106, 16.54], [8.157, 4.802, 15.323], [9.992, 2.65, 16.83], [3.537, 1.207, 23.2], [2.342, 5.977, 13.553], [6.789, 6.661, 17.773], [4.599, 7.205, 13.073], [1.788, 2.356, 23.627], [5.284, 7.604, 23.622], [8.783, 9.654, 20.06], [7.461, 1.437, 18.518], [7.031, 6.457, 23.189], [2.066, 6.383, 19.235], [7.028, 5.203, 21.604], [3.505, 7.942, 19.005], [8.784, 9.045, 22.096], [0.038, 1.205, 23.2], [1.76, 2.607, 13.364], [4.008, 7.395, 17.183], [6.688, 5.758, 19.603], [7.04, 2.678, 21.806], [8.779, 7.606, 23.62], [4.703, 4.709, 17.746], [2.08, 3.642, 19.82], [1.782, 9.045, 22.097], [3.531, 7.927, 21.81], [3.335, 9.654, 17.822], [7.605, 9.226, 17.827], [1.782, 5.165, 23.57], [8.787, 2.357, 23.626], [8.481, 6.68, 19.755], [0.032, 6.458, 23.193], [4.293, 2.302, 15.114], [3.497, 2.686, 13.479], [4.288, 1.486, 12.462], [0.145, 1.283, 14.84], [0.508, 7.839, 13.18], [3.851, 5.696, 12.728], [2.198, 3.014, 16.768], [7.169, 3.059, 13.457], [5.748, 5.873, 15.307], [2.69, 9.095, 12.555], [9.388, 5.886, 17.491], [5.03, 9.251, 19.841], [3.109, 9.286, 16.006], [7.456, 4.093, 18.85], [0.836, 3.152, 11.92], [8.467, 7.435, 17.876], [5.266, 6.24, 16.901], [4.147, 1.687, 17.71], [6.32, 0.633, 13.969]]}, "structure_after_r2SCAN": {"cell_angstrom": [10.5, 10.5, 29.0], "elements": "O Si O O O Si Si Si Si O O Si O O O O Si O O O O O O Si O Si O O O O O Si O O O O Si O O Si O O Si O Si Si O O O Si Si Si Si O Si Si O Si O O O Si Si O O O O O O O O O O Hf O O O Hf Hf Hf O O O Hf O O O O Hf Hf Hf Hf O Hf Hf O O O O O Hf Hf O O O Hf Hf Hf O O O O O O O Hf O O O O O O O Hf O O Hf Hf Hf O O Hf O O O O Hf O O O O O O Hf O Al O Sr O Al O O O O O O Al O Al Al Al O Sr", "tags": "1001110111111100000110001101011101111010101110000101000111010000011100012222111221212111111121221122212122212222111211122112121221112211221122121111111111111111111", "positions_angstrom": [[5.996, 0.56, 10.881], [4.524, 10.298, 6.036], [1.972, 4.996, 6.582], [3.552, 0.187, 10.049], [2.045, 3.871, 11.022], [2.959, 1.744, 16.178], [3.104, 3.962, 7.153], [8.282, 9.23, 16.259], [6.089, 9.398, 10.99], [1.032, 8.442, 10.411], [8.035, -0.342, 15.009], [1.083, 8.927, 11.943], [-0.104, 6.049, 14.701], [7.478, 3.323, 10.765], [4.598, 0.019, 7.674], [3.506, 0.895, 5.373], [0.924, 6.164, 7.048], [7.426, 4.479, 6.43], [9.435, 8.549, 8.746], [8.406, 7.601, 15.903], [7.443, 8.522, 11.155], [1.912, 10.171, 6.978], [0.801, 6.593, 8.617], [9.848, 1.529, 6.381], [9.613, 9.751, 17.079], [7.999, 6.968, 11.276], [3.828, 8.836, 5.812], [8.633, 1.335, 12.304], [4.62, 3.964, 6.486], [7.983, 6.556, 12.838], [4.098, 5.354, 11.016], [10.442, 7.576, 9.573], [3.237, 8.404, 8.331], [4.143, 4.142, 13.483], [4.072, 9.399, 14.648], [1.664, 8.03, 15.128], [4.468, 1.288, 10.87], [7.57, 10.186, 7.63], [9.485, 3.776, 12.501], [2.565, 8.672, 6.857], [0.201, 10.312, 12.031], [9.697, 3.078, 6.787], [8.134, 2.935, 12.191], [5.289, 9.251, 12.406], [4.007, 8.614, 13.207], [2.15, 1.126, 6.256], [9.974, 0.565, 7.694], [9.91, 5.659, 6.664], [6.497, 2.114, 7.017], [3.419, 4.155, 10.197], [7.138, 0.727, 6.446], [9.738, 0.835, 11.164], [8.919, 4.444, 7.135], [8.658, 4.427, 8.754], [4.135, 9.626, 8.959], [7.314, 4.498, 9.664], [5.345, 8.83, 9.69], [1.056, 6.964, 14.05], [6.092, 4.233, 8.632], [0.1, 2.068, 10.725], [2.488, 2.455, 7.152], [8.942, 10.105, 8.512], [6.124, 3.7, 7.088], [1.508, 7.546, 6.374], [8.492, 1.073, 5.601], [7.113, 5.93, 10.401], [8.839, 0.177, 10.012], [9.497, 6.84, 10.657], [3.309, 4.565, 8.618], [6.03, 0.002, 5.5], [0.724, 1.404, 5.524], [4.317, 2.742, 10.205], [3.09, 2.024, 21.411], [4.84, 3.141, 21.692], [-0.406, 4.551, 21.211], [4.834, 4.512, 23.161], [9.879, 7.358, 18.266], [6.54, 9.79, 19.103], [5.824, 3.715, 14.681], [6.593, 0.558, 22.802], [6.591, 9.801, 21.22], [9.693, 3.436, 18.676], [1.339, 9.761, 23.174], [5.66, 2.152, 18.109], [6.588, 7.275, 21.403], [4.319, 5.898, 19.349], [2.004, 0.497, 15.735], [4.972, 0.651, 19.459], [-0.298, 9.215, 18.91], [3.166, -0.164, 19.106], [10.027, 5.426, 19.031], [8.493, 5.992, 14.631], [3.079, 4.552, 21.211], [8.354, 3.344, 16.856], [8.344, 3.139, 21.695], [8.337, 4.514, 23.162], [1.107, 0.422, 18.824], [4.791, 3.348, 19.613], [8.346, 9.762, 23.172], [4.841, 9.762, 23.175], [4.838, 8.392, 21.702], [3.119, 4.276, 18.762], [3.087, 9.8, 21.218], [1.55, 8.492, 19.579], [-0.407, 2.024, 21.413], [3.084, 5.803, 22.796], [1.341, 3.142, 21.699], [0.592, 2.171, 18.022], [-0.408, 9.802, 21.214], [-0.413, 7.276, 21.406], [4.844, 1.704, 23.222], [1.333, 6.955, 23.226], [6.462, 2.405, 16.182], [8.023, 4.098, 15.04], [9.841, 2.107, 16.451], [3.092, 0.555, 22.802], [1.989, 5.965, 13.223], [6.412, 6.391, 17.634], [4.341, 7.083, 13.294], [1.343, 1.704, 23.229], [4.838, 6.952, 23.224], [8.334, 8.936, 19.669], [7.249, 0.954, 18.382], [6.586, 5.805, 22.791], [1.644, 5.74, 18.803], [6.583, 4.55, 21.207], [3.077, 7.33, 18.603], [8.339, 8.392, 21.698], [-0.407, 0.553, 22.802], [1.441, 2.534, 13.331], [3.599, 6.693, 16.852], [6.244, 5.181, 19.248], [6.595, 2.025, 21.408], [8.334, 6.954, 23.223], [4.672, 4.22, 17.254], [1.662, 3.092, 19.54], [1.336, 8.392, 21.699], [3.086, 7.275, 21.412], [2.992, 9.16, 17.496], [7.112, 8.906, 17.383], [1.337, 4.512, 23.173], [8.342, 1.705, 23.229], [8.122, 6.022, 19.472], [-0.414, 5.806, 22.796], [3.935, 2.196, 14.972], [3.171, 2.643, 13.333], [4.05, 1.424, 12.426], [-0.198, 0.825, 14.429], [0.301, 7.974, 12.978], [3.611, 5.653, 12.659], [2.105, 2.962, 16.92], [6.822, 2.864, 13.192], [5.991, 5.61, 15.12], [2.625, 9.061, 12.437], [8.968, 5.307, 17.148], [4.608, 8.632, 19.486], [2.69, 9.266, 15.746], [7.101, 3.582, 18.494], [0.656, 3.262, 11.892], [8.142, 6.912, 17.636], [5.074, 5.878, 16.575], [3.843, 1.239, 17.448], [6.055, 0.497, 13.969]]}, "run_times": ["melt and quench of 2 cells with the learned potential PET-MAD, 64 runs (163 atoms): 3,071 to 5,896 s each on 4 vCPUs (AMD EPYC, Intel Xeon).", "r²SCAN relaxation, 128 runs (163 atoms): 116 to 960 s each on 16 vCPUs (AMD EPYC, Intel Xeon).", "HSE06 single point, 4 runs (163 atoms): 497 to 855 s each on 16 vCPUs (AMD EPYC, Intel Xeon)."]}